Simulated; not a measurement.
{"formula": "PdSbO4", "space_group": "Cmmm", "property": "Bader charges", "method": {"name": "r²SCAN, with Bader's analysis of the density", "program": "our DFT code", "known_error": "In our tests on over 100 crystals, our DFT code's and VASP's mean charges of an element differed by 0.01 e in the median, and by about 0.3 e at most, in perchlorates, where our DFT code's match a calculation with all the electrons."}, "notes": ["Sites are numbered by element in the order of the structure's list, and are given only where an element's atoms differ by 0.05 e or more.", "A Bader charge is not an oxidation state: in a salt it's usually smaller, and in an alloy it also counts how the atoms share the space.", "Our own script averages the atoms' charges, and gives any maximum of the density on a bond between two like atoms of a non-metal or metalloid to those atoms.", "Electrons between the atoms, as in an electride, count as an atom's unless the density has a maximum there.", "The values leave out spin–orbit coupling.", "The remaining notes are on the crystal's structure and ground state.", "Without a U, r²SCAN can turn an insulating oxide or halide with moments into a metal.", "r²SCAN can give a metal moments that are too large, or that the real one lacks, and can choose the wrong order."], "structure": {"cell": {"a": 6.501, "b": 6.677, "c": 3.205}, "sites": [["Pd", "2a", 0, 0, 0], ["Sb", "2c", 0.5, 0, 0.5], ["O", "4h", 0.1977, 0, 0.5], ["O", "4i", 0, 0.3104, 0]], "relaxed_in": "r²SCAN", "starting_structure": "a calculated one from the Open Quantum Materials Database"}, "values": {"mean_charges_e": {"Pd": 1.41, "Sb": 2.98, "O": -1.1}, "charges_of_unlike_sites_e": {"O1": -1.04, "O2": -1.15}, "mean_basin_volumes_Å3": {"Pd": 11.9, "Sb": 9.7, "O": 12.0}}, "ground_state": {"method": "r²SCAN", "program": "our DFT code", "energy_above_hull_meV_per_atom": 34, "magnetic_order": "antiferromagnetic"}, "notes_on_the_results": {"notes": ["The remaining notes are on the crystal's structure and ground state.", "The crystal lies 34 meV per atom above another structure of this formula, one from OQMD in space group I4_1md."]}, "run_times": {"this_property": ["Our DFT code, r²SCAN single point with Bader charges (12 atoms, 648 k-points, spin-polarised): 21 s on 16 vCPUs (Intel Xeon)."]}}